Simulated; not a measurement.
{"formula": "Ag2GeTe3", "space_group": "Cc", "property": "surface energy and band edges", "of": {"face": "(0 1 0)", "termination": "Te, with GeTe at 0.14 Å beneath it as cut"}, "method": {"name": "r²SCAN+rVV10 on a slab, with HSE06 for the band edges that are marked so", "program": "dft", "known_error": "In our tests on ten faces, ionisation energies were on average 0.4 eV off in HSE06 and 0.8 in r²SCAN, and up to 1.1 and 1.7 too low (MgO), and seven faces' affinities 0.3 and 0.4 eV off on average, and up to 0.9 and 1.2; the surface energy is untested."}, "notes": ["The cut breaks 3.7 Ag–Te (2.76 Å) and 3.7 Ge–Te (2.68 Å) bonds per nm², for the two new faces together.", "The slab is bare and stoichiometric. A learned potential (PET-OMat) chose its cut and starting positions, from which r²SCAN+rVV10 relaxed it, with its middle held. A reconstruction may have been missed.", "The remaining notes are on the crystal's structure and ground state.", "r²SCAN+rVV10 puts Cu's and Ag's filled d levels too high, so such a compound's gap is typically 0.6 to 1.1 eV too narrow, and can close.", "With spin–orbit coupling a gap in r²SCAN+rVV10 is usually too narrow, so it needn't be nearer the real one than the gap without."], "caution": "Some of these results are doubtful; see the notes after them.", "structure": {"cell": {"a": 7.511, "b": 13.495, "c": 7.538, "beta": 106.66}, "sites": [["Ag", "4a", 0, 0.0948, 0], ["Ag", "4a", 0.048, 0.2653, 0.5526], ["Ge", "4a", 0.0453, 0.4183, 0.0455], ["Te", "4a", 0.4252, 0.2384, 0.6688], ["Te", "4a", 0.4015, 0.4154, 0.1215], ["Te", "4a", 0.3971, 0.073, 0.175]], "relaxed_in": "r²SCAN+rVV10", "starting_structure": "a calculated one from the Open Quantum Materials Database", "slab": {"atoms": 36, "thickness_A": 20.2, "surface_cell": {"a": 7.51, "b": 7.54, "gamma": 106.7}}}, "values": {"surface_energy_J_per_m2": 0.39, "ionisation_energy_eV": 5.05, "electron_affinity_eV": 4.87, "ionisation_energy_hse06_eV": 5.27, "electron_affinity_hse06_eV": 4.78, "gap_at_face_eV": 0.18, "tensile_surface_stress_averaged_over_directions_N_per_m": 1.0, "outer_atoms_move_out_from_slab_middle_A": {"Te": 0.24}}, "ground_state": {"method": "r²SCAN+rVV10", "program": "dft", "energy_above_hull_meV_per_atom": 13, "magnetic_order": "none"}, "notes_on_the_results": {"notes": ["The values leave out spin–orbit coupling, which takes the crystal's gap from 0.18 to 0.00 eV, and can move both band edges. If it inverts the bands, the real face may have states that cross the gap.", "Another cut of this face, which the learned potential puts about as low or lower, wasn't calculated to the end or failed a check.", "The remaining notes are on the crystal's structure and ground state.", "The crystal's relaxation moved far from the starting structure."]}, "run_times": {"this_property": ["The learned potential PET-OMat, first guess at the structure, which DFT may not use (12 atoms): 9 s on 4 vCPUs (AMD EPYC).", "The learned potential PET-OMat, screening and relaxations of candidate slabs, 4 runs (at most 128 atoms): from 81 s (1 face) to 5.7 min (14 faces) on 16 vCPUs (AMD EPYC), summing to 10 min.", "r²SCAN+rVV10 single point, 34 runs: from 15 s (24 atoms, 6 k-points, cell with vacuum) to 6.0 min (72 atoms, 28 k-points, cell with vacuum) on 16 vCPUs (AMD EPYC), summing to 57 min.", "r²SCAN+rVV10 single point, 2 runs (12 atoms, 80 k-points): 28 to 39 s each on 4 vCPUs (AMD EPYC).", "r²SCAN+rVV10 relaxation in a fixed cell, 12 runs (cell with vacuum): from 31 s (24 atoms, 9 k-points, 6 steps) to 11 min (72 atoms, 15 k-points, 12 steps) on 16 vCPUs (AMD EPYC), summing to 37 min.", "r²SCAN+rVV10 single point with band energies, 4 runs (cell with vacuum): from 84 s (36 atoms, 16 k-points, bands at 20 k-points) to 7.7 min (72 atoms, 35 k-points, bands at 17 k-points) on 16 vCPUs (AMD EPYC), summing to 12 min.", "r²SCAN+rVV10 single point with band energies, 2 runs (12 atoms, bands at 1 k-point): 21 s (36 k-points) and 27 s (4×4×4 k-mesh) on 4 vCPUs (AMD EPYC).", "HSE06 single point with band energies, 2 runs (12 atoms, 36 k-points): 72 s (bands at 5 k-points) and 81 s (bands at 4 k-points) on 16 vCPUs (AMD EPYC).", "HSE06 single point (12 atoms, 36 k-points): 2.7 min on 16 vCPUs (AMD EPYC).", "HSE06 single point, 3 runs (cell with vacuum): from 85 s (24 atoms, 6 k-points) to 15 min (48 atoms, 6 k-points) on 16 vCPUs, summing to 20 min.", "Together these used 38 vCPU-hours.", "These runs were for 8 cuts of its faces together."]}}